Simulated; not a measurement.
{"formula": "AuSn4", "space_group": "Ccce", "property": "core-level binding energy in X-ray photoemission", "of": {"line": "Sn 3d5/2"}, "method": {"name": "HSE06 without the valence electrons' spin–orbit coupling, with a core electron lifted to the Fermi level on one atom in a supercell of 40 atoms, and the valence electrons relaxed (ΔSCF)", "program": "dft", "known_error": "In our tests without moments, this calculation in HSE06 put 15 measured lines of elements past Ti too low by 0.4 to 2.8 eV, so only differences between one element's crystals should be set against measurements."}, "notes": ["The energies are the calculation's own, with no measured line to set their scale. In the supercell, the DFT code's search for a lower state of the electrons was off. Satellites, vibrations and surfaces are left out.", "The remaining notes are on the crystal's structure and ground state.", "r²SCAN puts grey tin, the reference for Sn, about 0.1 eV per atom too far below white tin, the metal (against the real difference in Mehl et al., arXiv:2010.07168). So a metal's formation energy can be about 0.1 eV too high for each Sn atom, as our fit to measured intermetallics also finds, with a wide scatter. That changes its energy above the hull only where elemental Sn is a competing phase."], "values": {"binding_energy_from_the_fermi_level_eV": 482.53, "counted_from": "the Fermi level"}, "structure": {"origin_choice": 2, "cell": {"a": 6.577, "b": 11.854, "c": 6.538}, "sites": [["Au", "4a", 0, 0.25, 0.25], ["Sn", "16i", 0.1647, 0.1194, 0.5852]], "relaxed_in": "r²SCAN", "starting_structure": "a calculated one from the Materials Project"}, "ground_state": {"method": "r²SCAN", "program": "dft", "energy_above_hull_meV_per_atom": 85, "magnetic_order": "none"}, "notes_on_the_results": {"notes": ["The same calculation in plain r²SCAN gives 484.95 eV. Part of that difference is the core's own, and alike in all of the element's crystals."]}, "run_times": {"this_property": ["HSE06 single point (10 atoms, 128 k-points): 5.4 min on 16 vCPUs (AMD EPYC).", "HSE06 ΔSCF core-level binding energy from a ground state and a spin-polarised core-hole run (40 atoms, 32 k-points): 3.4 h on 32 vCPUs (Intel Xeon).", "r²SCAN single point (10 atoms, 128 k-points): 17 s on 4 vCPUs (AMD EPYC).", "r²SCAN ΔSCF core-level binding energy from a ground state and a spin-polarised core-hole run (40 atoms, 32 k-points): 6.6 min on 16 vCPUs (AMD EPYC).", "Together these used 113 vCPU-hours."]}}